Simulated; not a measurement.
{"formula": "AgMnSnS4", "space_group": "Imma", "property": "surface energy and band edges", "of": {"face": "(0 1 1)", "terminations": ["Sn, with Ag at 0.63 Å beneath it as cut", "Ag, with 3 S at 0.98 Å beneath it as cut"]}, "method": {"name": "r²SCAN on a slab, with HSE06 for the band edges that are marked so", "program": "dft", "known_error": "Magnets with a gap are untested, and on ten faces of other crystals ionisation energies were on average 0.8 eV too low in r²SCAN and 0.4 eV off in HSE06, and up to 1.7 and 1.1 too low."}, "notes": ["The slab was started in the crystal's magnetic order, and no other was tried at the face.", "The band edges given are the crystal's own.", "The surface stress is rough: in our test on one face of a metal, it went from 0.8 to 1.9 N/m with the mesh and the thickness.", "The moments are sizes, for each element's outermost atoms, however deep those lie. Each is within a sphere whose radius is about 0.4 of its atom's shortest bond, so a change in that bond at the face changes the value by that alone.", "The cut breaks 6.3 Sn–S (2.54 to 2.62 Å) and 4.2 Ag–S (2.47 Å) bonds per nm², for the two new faces together.", "The slab's two sides differ, so its energy and stress are their means, and any pair of numbers is in the order of the terminations.", "The slab's atoms weren't shaken in DFT, so any distortion that orders the orbitals at the face may have been missed. In our tests with a U on six faces whose ions have a choice of orbitals, shaking lowered two surface energies, by 12 and 23%.", "The slab is bare and stoichiometric. A learned potential (PET-OMat) chose its cut and starting positions, from which r²SCAN relaxed it, with its middle held. A reconstruction may have been missed.", "The values leave out spin–orbit coupling.", "The remaining notes are on the crystal's structure and ground state.", "r²SCAN can choose the wrong magnetic order, or give one to a crystal that really has none."], "caution": "Some of these results are doubtful; see the notes after them.", "structure": {"cell": {"a": 7.153, "b": 7.399, "c": 11.099}, "sites": [["Ag", "4e", 0, 0.25, 0.6473], ["Mn", "4c", 0.25, 0.25, 0.25], ["Sn", "4a", 0, 0, 0], ["S", "8h", 0, 0.0335, 0.2354], ["S", "8i", 0.244, 0.25, 0.0084]], "relaxed_in": "r²SCAN", "starting_structure": "a calculated one from the Alexandria database", "slab": {"atoms": 42, "thickness_A": 18.5, "surface_cell": {"a": 7.15, "b": 7.57, "gamma": 61.8}}}, "values": {"mean_surface_energy_J_per_m2": 0.46, "ionisation_energy_eV": [4.65, 6.23], "electron_affinity_eV": [4.46, 6.04], "ionisation_energy_hse06_eV": [5.17, 6.76], "electron_affinity_hse06_eV": [4.45, 6.04], "work_function_eV": [4.43, 6.01], "mean_tensile_surface_stress_averaged_over_directions_N_per_m": 0.4, "outer_atoms_move_out_from_slab_middle_A": [{"Sn": 0.03}, {"Ag": -1.5}], "moment_within_spheres_of_topmost_atoms_μB": [{"Mn": 3.71}, {"Mn": 3.13}], "their_moment_within_spheres_in_the_crystal_μB": [{"Mn": 3.72}, {"Mn": 3.72}]}, "ground_state": {"method": "r²SCAN", "program": "dft", "energy_above_hull_meV_per_atom": 0, "magnetic_order": "antiferromagnetic"}, "notes_on_the_results": {"notes": ["Relaxing moves Ag atoms by up to 1.5 Å, so the values are of a face that has rearranged, and may no longer end as it was cut.", "The slab has next to no gap. That may be because its faces have states of their own or charge passes between them, but also because its d or f electrons have filled other orbitals than in the crystal, so all its values are doubtful.", "HSE06 was run on a mesh that is coarse for a slab with no gap, so its band edges are less sure.", "Another cut of this face gives 0.46 J/m².", "The remaining notes are on the crystal's structure and ground state.", "Calculated moments can open a gap as narrow as this crystal's in one that is really a metal, as r²SCAN's do in TaSe₂, though a real gap may also be wider."]}, "run_times": {"this_property": ["The learned potential PET-OMat, first guess at the structure, which DFT may not use (14 atoms): 11 s on 4 vCPUs (AMD EPYC).", "The learned potential PET-OMat, screening and relaxations of candidate slabs, 3 runs (at most 96 atoms): from 86 s (1 face) to 6.8 min (12 faces) on 16 vCPUs (AMD EPYC), summing to 9.8 min.", "r²SCAN single point, 31 runs (spin-polarised): from 17 s (14 atoms, 96 k-points) to 12 min (84 atoms, 32 k-points, cell with vacuum) on 16 vCPUs, summing to 78 min.", "r²SCAN relaxation in a fixed cell, 9 runs (spin-polarised, cell with vacuum): from 59 s (28 atoms, 12 k-points, 7 steps) to 6.1 min (42 atoms, 30 k-points, 7 steps) on 16 vCPUs (Intel Xeon), summing to 29 min.", "r²SCAN single point with band energies, 5 runs (spin-polarised): from 6 s (14 atoms, 4×4×4 k-mesh, bands at 1 k-point) to 8.1 min (42 atoms, 64 k-points, bands at 20 k-points, cell with vacuum) on 16 vCPUs, summing to 20 min.", "r²SCAN single point with band energies (14 atoms, 3×3×3 k-mesh, bands at 1 k-point, spin-polarised): 16 s on 4 vCPUs (Intel Xeon).", "HSE06 single point with band energies, 2 runs (14 atoms, 3×3×3 k-mesh, spin-polarised): 42 s (bands at 3 k-points) and 55 s (bands at 4 k-points) on 16 vCPUs (Intel Xeon).", "PBEsol+U single point, 2 runs (14 atoms, 2×2×2 k-mesh, spin-polarised): 7 s each on 4 vCPUs (AMD EPYC).", "PBEsol+U search for the lowest filling of the orbitals (14 atoms, 2×2×2 k-mesh, spin-polarised, light settings): 9 s on 4 vCPUs (AMD EPYC).", "HSE06 single point with band energies, 2 runs (14 atoms, 3×3×3 k-mesh, spin-polarised): 42 s (bands at 7 k-points) and 42 s (bands at 8 k-points) on 16 vCPUs (AMD EPYC).", "HSE06 single point, 4 runs (spin-polarised, cell with vacuum): from 2.8 min (28 atoms, 9 k-points) to 16 min (56 atoms, 6 k-points) on 16 vCPUs, summing to 32 min.", "Together these used 46 vCPU-hours.", "These runs were for 6 cuts of its faces together."]}}